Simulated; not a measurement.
{"formula": "CaGa2SnO6", "space_group": "R3", "property": "electric field gradients and quadrupole couplings", "method": {"name": "r²SCAN", "program": "dft", "known_error": "In our tests on 74 crystals, 83 quadrupole couplings of various elements lay typically 10% from the measured ones, and within 25% four times in five, though small ones can be far off."}, "notes": ["The gradients are for atoms at rest. Vzz is the tensor's principal value of largest size. A coupling is the size of eQVzz/h, for the isotope's tabulated quadrupole moment Q (Stone, IAEA, INDC(NDS)-0833, 2021). A site's number counts its element's sites in the structure's order.", "Spin–orbit coupling is left out, which can move the gradients at and beside Sn. In our tests it moved some heavy elements' by next to nothing, and Bi's in Bi₂Se₃ by over half.", "The remaining notes are on the crystal's structure and ground state.", "The gap in r²SCAN is typically 20 to 30% too narrow, by our tests."], "values": {"sites": {"Ca": {"Vzz_1e21_V_per_m2": 3.68, "asymmetry": 0.0, "isotope": "43Ca", "quadrupole_coupling_size_MHz": 3.63, "highest_NQR_line_MHz": 0.779}, "Ga1": {"Vzz_1e21_V_per_m2": 3.76, "asymmetry": 0.0, "Vzz_axis": "along c", "isotope": "69Ga", "quadrupole_coupling_size_MHz": 15.6, "highest_NQR_line_MHz": 7.78}, "Ga2": {"Vzz_1e21_V_per_m2": 1.04, "asymmetry": 0.0, "Vzz_axis": "along c", "isotope": "69Ga", "quadrupole_coupling_size_MHz": 4.31, "highest_NQR_line_MHz": 2.15}, "Sn": {"Vzz_1e21_V_per_m2": 3.84, "asymmetry": 0.0}, "O1": {"Vzz_1e21_V_per_m2": -8.37, "asymmetry": 0.46, "isotope": "17O", "quadrupole_coupling_size_MHz": 5.18, "highest_NQR_line_MHz": 1.5}, "O2": {"Vzz_1e21_V_per_m2": -6.75, "asymmetry": 0.67, "isotope": "17O", "quadrupole_coupling_size_MHz": 4.18, "highest_NQR_line_MHz": 1.17}}}, "structure": {"cell": {"a": 5.278, "c": 13.888}, "sites": [["Ca", "3a", 0, 0, 0], ["Ga", "3a", 0, 0, 0.2254], ["Ga", "3a", 0, 0, 0.7276], ["Sn", "3a", 0, 0, 0.5177], ["O", "9b", 0.0327, 0.3407, 0.7949], ["O", "9b", 0.0862, 0.732, 0.2895]], "relaxed_in": "r²SCAN", "starting_structure": "a calculated one from the Alexandria database"}, "ground_state": {"method": "r²SCAN", "program": "dft", "energy_above_hull_meV_per_atom": 79, "magnetic_order": "none"}, "notes_on_the_results": {"notes": ["By Löwdin's projections, Ga1's p orbital along the axis of Vzz holds 0.43 electrons, and the two across it 0.44 each on average; Ga2's p orbital along the axis of Vzz holds 0.43 electrons, and the two across it 0.44 each on average. These counts move charge from anions to cations, so they compare only between sites with like neighbours, and to about 0.03 electron. In our tests an imbalance of under 0.2 electron followed the gradient poorly."]}, "run_times": {"this_property": ["r²SCAN single point with electric field gradients (10 atoms, 7×7×7 k-mesh): 13 s on 4 vCPUs (AMD EPYC).", "r²SCAN single point (10 atoms, 7×7×7 k-mesh): 13 s on 4 vCPUs (AMD EPYC).", "Together these used 1.7 vCPU-minutes."]}}